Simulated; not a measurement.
{"material": "amorphous Si₂₅Sb₁₅Se₆₀", "nominal_atomic_percent": {"Sb": 15.0, "Se": 60.0, "Si": 25.0}, "how_its_cells_were_made": "A learned potential (a NEP) cooled 6 melts of about 100 atoms (starting temperature 1200 K) at 0.7 K/ps, under 0.3 GPa, and another, PET-MAD, annealed them. VASP, in r²SCAN+rVV10 without spin, then relaxed each glass's atoms and volume at 0 K. The melts were cooled under a load, which was chosen to bring six trial glasses near their measured densities. So fast a quench leaves more disorder than a real glass has, and the composition may really crystallise or unmix.", "cell": "Number 6 of 6. One cell's values scatter about the glass's.", "atoms_in_the_cell": {"Sb": 16, "Se": 62, "Si": 26}, "structure": {"method": "A learned potential's quench, last relaxed in r²SCAN+rVV10 by our DFT code.", "cubic_cell_side_angstrom": 14.968, "positions_angstrom": {"Sb": [[9.75, 13.74, 10.26], [12.22, 0.08, 10.89], [1.78, 4.64, 3.11], [1.04, 6.69, 1.07], [14.03, 14.04, 0.7], [8.89, 6.57, 11.74], [4.8, 12.65, 14.57], [3.13, 8.95, 12.83], [13.8, 4.81, 9.45], [1.57, 13.96, 2.15], [4.68, 0.66, 0.17], [11.28, 11.85, 13.77], [0.87, 14.06, 13.44], [7.4, 8.85, 10.71], [13.46, 12.65, 12.0], [13.28, 11.23, 0.79]], "Se": [[1.25, 0.9, 3.93], [1.86, 9.63, 5.28], [7.28, 11.2, 7.08], [5.5, 3.43, 8.3], [8.4, 7.87, 1.15], [6.94, 7.72, 8.43], [13.97, 3.55, 14.47], [1.06, 8.78, 9.82], [2.73, 1.53, 9.3], [4.73, 14.72, 2.63], [8.67, 2.48, 4.94], [7.05, 5.94, 13.49], [10.99, 13.62, 2.42], [5.37, 9.3, 14.17], [11.18, 0.54, 13.91], [8.12, 0.14, 1.18], [8.34, 4.31, 1.59], [0.89, 12.17, 7.56], [13.17, 9.5, 6.52], [5.01, 6.13, 1.24], [10.83, 3.4, 7.92], [8.39, 13.82, 12.55], [14.32, 2.32, 8.85], [4.27, 7.32, 11.14], [2.28, 12.11, 14.54], [5.4, 12.23, 12.03], [2.06, 0.84, 0.3], [10.78, 4.12, 13.26], [8.94, 1.22, 9.85], [14.59, 9.76, 14.02], [7.66, 2.34, 13.29], [2.45, 8.85, 1.44], [4.51, 0.98, 5.85], [10.96, 9.44, 12.96], [7.16, 6.04, 4.36], [14.06, 12.15, 4.41], [13.37, 10.95, 10.09], [13.48, 6.68, 12.05], [14.92, 6.5, 6.59], [3.65, 7.04, 7.53], [12.16, 14.6, 8.32], [7.62, 13.39, 4.34], [10.82, 12.47, 6.18], [12.27, 6.89, 0.38], [3.07, 6.53, 4.31], [9.7, 9.65, 9.56], [5.52, 0.33, 10.84], [7.89, 4.65, 10.28], [1.36, 5.26, 9.87], [4.01, 3.31, 2.76], [14.53, 7.33, 3.1], [12.5, 1.74, 5.35], [9.58, 8.33, 6.01], [4.34, 10.39, 9.11], [4.48, 3.77, 11.9], [1.89, 12.43, 10.83], [11.21, 9.99, 3.27], [11.27, 2.38, 1.85], [5.52, 9.46, 3.04], [2.08, 3.74, 6.41], [10.88, 5.13, 4.45], [8.21, 11.39, 1.07]], "Si": [[7.61, 0.77, 11.64], [8.71, 13.23, 2.36], [10.75, 3.18, 5.65], [6.74, 4.12, 12.18], [9.19, 9.8, 4.32], [12.2, 11.01, 5.08], [11.86, 2.64, 14.61], [4.68, 2.32, 10.14], [3.67, 11.01, 11.23], [8.76, 4.47, 3.84], [1.79, 5.66, 7.7], [4.65, 8.4, 1.18], [1.1, 7.5, 4.84], [3.3, 8.36, 9.35], [7.72, 9.59, 2.47], [12.5, 1.82, 7.67], [0.63, 11.03, 9.52], [12.67, 5.33, 13.71], [0.04, 10.75, 5.99], [3.65, 2.45, 7.4], [8.77, 11.76, 5.46], [12.86, 8.32, 13.63], [7.14, 6.17, 2.08], [10.39, 0.42, 1.11], [3.49, 1.35, 3.82], [8.41, 9.29, 7.73]]}}, "density": {"method": "The volume that VASP's r²SCAN+rVV10 gave after the learned potential's quench.", "known_error": "It was about 4% under the measured density in 32 chalcogenide glasses and films.", "g_per_cm3": 3.75}, "thermal_conductivity": {"method": "Calculated by the harmonic theory of Allen and Feldman, in r²SCAN+rVV10 without spin, by our plane-wave PAW DFT code. That relaxed the cell's atoms again at its volume, to 0.003 eV/Å, and found its force constants by perturbation theory, at 300 eV and Γ. They were interpolated to 4×4×4 wavevectors. The long-ranged forces of the Born charges are left out in this cell, where the filled and empty levels at that k-point, which may be a defect's, lie within 0.5 eV, and the levels there are smeared by 0.05 eV. A mode's diffusivity sums its couplings to the others by the heat flux, and we gave that sum's delta function a Gaussian's standard deviation of 0.43 meV, which is four spacings of the lower half of the modes. The modes have Bose–Einstein statistics, and the structure is frozen at every temperature. Anharmonicity, the long free paths of sound waves, any electrons' heat and a film's interfaces are left out.", "known_error": "It usually reads low, and it failed its check on changes. For about 35 chalcogenide glasses and films at room temperature, it gave a median of about 0.75 of the measured value, and 0.6 to 1.15 for eight in ten. Most bulk selenides read about 0.7, as did Ge₂Sb₂Te₅, the best-measured film, while one laboratory's films and two Te-rich glasses mostly read high. It followed the changes among bulk Ge–Ga–Se glasses, but among like tellurides it did worse than assuming none. Other temperatures are unchecked, and many such glasses soften or crystallise below 600 K.", "at_300_k_w_per_m_k": 0.132, "along_x_y_and_z_at_300_k_w_per_m_k": [0.108, 0.149, 0.138], "by_temperature_w_per_m_k": {"100 K": 0.114, "150 K": 0.122, "200 K": 0.127, "250 K": 0.13, "300 K": 0.132, "400 K": 0.134, "500 K": 0.135, "600 K": 0.135}}, "run_times": ["r²SCAN+rVV10 relaxation, perturbation theory and Allen–Feldman sums in our DFT code (104 atoms): 2,594 s on 16 vCPUs (AMD EPYC)."]}